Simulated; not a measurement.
{"formula": "TiSnSe2", "space_group": "R-3m", "property": "Mössbauer parameters", "of": {"nucleus": "119Sn"}, "method": {"name": "r²SCAN", "program": "dft", "known_error": "In our tests its isomer shifts missed 27 measured ones by 0.12 mm/s on average, and its splittings were typically a quarter off, and too large for tin(II)."}, "notes": ["The parameters are for atoms at rest. Velocities are for the γ ray of 23.87 keV. The splitting has the sign of eQVzz, for the excited level's tabulated quadrupole moment Q of −132 mb (Stone, IAEA, INDC(NDS)-0833, 2021).", "The hyperfine field rests on the calculated magnetic order, leaves out its orbital and dipolar parts, and isn't given as a value. At Sb in Pd₂MnSb it was 15% too large (Phys. Rev. C 13, OSTI 7362589).", "The isomer shift is against CaSnO₃ or SnO₂, from the density at the nucleus by a straight line that is fitted to the measured shifts of 27 sites. How well it ranks similar crystals hasn't been tested.", "Spin–orbit coupling is left out, which can move the gradients at and beside Sn. In our tests it moved some heavy elements' by next to nothing, and Bi's in Bi₂Se₃ by over half.", "The gradients are those of the magnetic state, whose order, uneven filling of the orbitals or slight distortion can give a site a gradient or an asymmetry that the structure's symmetry forbids.", "The remaining notes are on the crystal's structure and ground state.", "Without a U, r²SCAN can turn an insulating sulfide or selenide with moments into a metal, as r²SCAN did GaV₄S₈ in our tests, though most such metals had no gap in HSE06 either."], "caution": "The crystal's structure or ground state is in some doubt; see the notes after the results.", "values": {"sites": {"Sn": {"isomer_shift_mm_per_s": 3.16, "quadrupole_splitting_mm_per_s": -1.22, "Vzz_1e21_V_per_m2": 14.7, "asymmetry": 0, "Vzz_axis": "along c (towards a neighbouring Se)", "contact_hyperfine_field_T": null}}}, "structure": {"cell": {"a": 3.531, "c": 26.896}, "sites": [["Ti", "3a", 0, 0, 0], ["Sn", "3b", 0, 0, 0.5], ["Se", "6c", 0, 0, 0.3905]], "relaxed_in": "r²SCAN", "starting_structure": "a calculated one from the Alexandria database"}, "ground_state": {"method": "r²SCAN", "program": "dft", "energy_above_hull_meV_per_atom": 71, "magnetic_order": "antiferromagnetic", "kind_of_order_is_decided_in_this_method": false}, "notes_on_the_results": {"notes": ["At Sn the calculation gives a contact hyperfine field of zero.", "By Löwdin's projections, Sn's valence shell holds 1.78 s and 2.08 p electrons, of which the p orbital along the axis of Vzz holds 0.54 electrons, and the two across it 0.77 each on average. These counts move charge from anions to cations, so they compare only between sites with like neighbours, and to about 0.03 electron. In our tests such counts followed large changes of a gradient, but not always those of about 10%. In a few test crystals an s electron was worth about +3.6 mm/s of shift, and a p electron −0.4.", "The remaining notes are on the crystal's structure and ground state.", "The magnetic order is undecided, since the lowest states are too close to rank with confidence. DFT often gives a metal weak moments that the real one lacks, so this one's may not be real."]}, "run_times": {"this_property": ["r²SCAN single point with electric field gradients, 2 runs (8 atoms, spin-polarised): 42 s (1,323 k-points) and 82 s (2,700 k-points) on 16 vCPUs (AMD EPYC).", "r²SCAN single point (8 atoms, 1,323 k-points, spin-polarised): 36 s on 16 vCPUs (AMD EPYC).", "Together these used 43 vCPU-minutes."]}}